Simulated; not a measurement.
{"series": "recombinative desorption, as the reaction changes (crystal: GaN; face: (0001); cover of the other sites: H; site: two neighbouring top atoms; a guest atom: with one In atom in the nearest like top site that isn't bonded to the site)", "what_changes": "the reaction", "about": "These values are gathered from the members' own records, and the series may have further members that aren't given here. A pair of members is compared in the methods that have both. The methods disagree on it if two put it in opposite orders, each by more than any stated margin, and it's otherwise too close to tell if one is within that margin. Signs are counted likewise. A percentage is null where the mean size is within the margin. Agreement between methods doesn't show that they're right.", "quantities": [{"quantity": "the barrier from the lowest earlier minimum on the surface to the saddle, in eV", "methods_and_checks": ["Plane-wave PAW DFT on slabs in the DFT code, with no zero-point terms. A learned potential proposed the structures, r²SCAN+rVV10 converged them, and any other method is a single point on those. This sort of step missed our check against measurements. Against 6 measured barriers to the desorption of H₂ from Si, Ge and diamond, and of HCl and HBr from Ge, with zero-point terms added and the lowest of our mechanisms for each, r²SCAN+rVV10 was off by 0.33 eV on average (15% of their mean size), and too high in 4. On the same structures the error was 0.34 eV (15%) in HSE06-D3(BJ), 0.43 eV (19%) in rev-vdW-DF2, 0.49 eV (21%) in RPBE. Of 8 differences over 0.3 eV between those cases, r²SCAN+rVV10 had the right sign in 8, and was off by 0.63 eV (39%) on average. Most of the references rest on desorption peaks with an assumed prefactor, and are uncertain by about 15%. The largest misses, on diamond, are each for one mechanism. RPBE has no dispersion term, so can put a state that dispersion binds, as it does a large adsorbed molecule, far too high. The methods' agreement is therefore also counted without it."], "members": [{"member": "CH₃* + H* → CH₄(g), at two neighbouring top atoms (Ga–CH₃ and Ga–H), with one top atom in four uncovered", "r²SCAN+rVV10": 2.55, "HSE06-D3(BJ)": 2.64, "rev-vdW-DF2": 2.33, "RPBE": 2.37}, {"member": "H* + H* → H₂(g), at two neighbouring top atoms (Ga–H and Ga–H), with one top atom in four uncovered", "note": "Its own record lists a doubt.", "r²SCAN+rVV10": 2.55, "HSE06-D3(BJ)": 2.67, "rev-vdW-DF2": 2.4, "RPBE": 2.33}, {"member": "NH₂* + H* → NH₃(g), at two neighbouring top atoms (Ga–NH₂ and Ga–H), with one top atom in four uncovered", "note": "Its own record lists a doubt.", "r²SCAN+rVV10": 1.67, "HSE06-D3(BJ)": 1.74, "rev-vdW-DF2": 1.49, "RPBE": 1.45, "ωB97M-V": 1.94}], "agreement": {"margin": 0.03, "all methods but RPBE": {"on_each_member's_sign": {"agree": 3, "disagree": 0}, "on_each_pair's_order": {"agree": 2, "disagree": 0, "too_close_to_tell": 1}}, "all methods": {"on_each_member's_sign": {"agree": 3, "disagree": 0}, "on_each_pair's_order": {"agree": 2, "disagree": 1}}, "HSE06-D3(BJ) against r²SCAN+rVV10": {"on_each_member's_sign": {"agree": 3, "disagree": 0}, "on_each_pair's_order": {"agree": 2, "disagree": 0, "too_close_to_tell": 1}, "mean_difference": 0.0933, "mean_absolute_difference_as_percent_of_the_mean_size": 4.1, "mean_absolute_difference_in_changes_between_members_as_percent_of_their_mean_size": 5.7}, "rev-vdW-DF2 against r²SCAN+rVV10": {"on_each_member's_sign": {"agree": 3, "disagree": 0}, "on_each_pair's_order": {"agree": 2, "disagree": 0, "too_close_to_tell": 1}, "mean_difference": -0.183, "mean_absolute_difference_as_percent_of_the_mean_size": 8.1, "mean_absolute_difference_in_changes_between_members_as_percent_of_their_mean_size": 8.0}, "RPBE against r²SCAN+rVV10": {"on_each_member's_sign": {"agree": 3, "disagree": 0}, "on_each_pair's_order": {"agree": 2, "disagree": 0, "too_close_to_tell": 1}, "mean_difference": -0.207, "mean_absolute_difference_as_percent_of_the_mean_size": 9.2, "mean_absolute_difference_in_changes_between_members_as_percent_of_their_mean_size": 4.5}}}, {"quantity": "the largest rise on the whole way from the reactants to the products, any desorption included, in eV", "methods_and_checks": ["Plane-wave PAW DFT on slabs in the DFT code, with no zero-point terms. A learned potential proposed the structures, r²SCAN+rVV10 converged them, and any other method is a single point on those. This sort of step missed our check against measurements. Against 6 measured barriers to the desorption of H₂ from Si, Ge and diamond, and of HCl and HBr from Ge, with zero-point terms added and the lowest of our mechanisms for each, r²SCAN+rVV10 was off by 0.33 eV on average (15% of their mean size), and too high in 4. On the same structures the error was 0.34 eV (15%) in HSE06-D3(BJ), 0.43 eV (19%) in rev-vdW-DF2, 0.49 eV (21%) in RPBE. Of 8 differences over 0.3 eV between those cases, r²SCAN+rVV10 had the right sign in 8, and was off by 0.63 eV (39%) on average. Most of the references rest on desorption peaks with an assumed prefactor, and are uncertain by about 15%. The largest misses, on diamond, are each for one mechanism. RPBE has no dispersion term, so can put a state that dispersion binds, as it does a large adsorbed molecule, far too high. The methods' agreement is therefore also counted without it."], "members": [{"member": "CH₃* + H* → CH₄(g), at two neighbouring top atoms (Ga–CH₃ and Ga–H), with one top atom in four uncovered", "r²SCAN+rVV10": 2.55, "HSE06-D3(BJ)": 2.64, "rev-vdW-DF2": 2.33, "RPBE": 2.37}, {"member": "H* + H* → H₂(g), at two neighbouring top atoms (Ga–H and Ga–H), with one top atom in four uncovered", "note": "Its own record lists a doubt.", "r²SCAN+rVV10": 2.55, "HSE06-D3(BJ)": 2.67, "rev-vdW-DF2": 2.4, "RPBE": 2.33}, {"member": "NH₂* + H* → NH₃(g), at two neighbouring top atoms (Ga–NH₂ and Ga–H), with one top atom in four uncovered", "note": "Its own record lists a doubt.", "r²SCAN+rVV10": 2.89, "HSE06-D3(BJ)": 2.98, "rev-vdW-DF2": 2.66, "RPBE": 2.06, "ωB97M-V": 3.14}], "agreement": {"margin": 0.03, "all methods but RPBE": {"on_each_member's_sign": {"agree": 3, "disagree": 0}, "on_each_pair's_order": {"agree": 2, "disagree": 0, "too_close_to_tell": 1}}, "all methods": {"on_each_member's_sign": {"agree": 3, "disagree": 0}, "on_each_pair's_order": {"agree": 0, "disagree": 3}}, "HSE06-D3(BJ) against r²SCAN+rVV10": {"on_each_member's_sign": {"agree": 3, "disagree": 0}, "on_each_pair's_order": {"agree": 2, "disagree": 0, "too_close_to_tell": 1}, "mean_difference": 0.1, "mean_absolute_difference_as_percent_of_the_mean_size": 3.8, "mean_absolute_difference_in_changes_between_members_as_percent_of_their_mean_size": 8.8}, "rev-vdW-DF2 against r²SCAN+rVV10": {"on_each_member's_sign": {"agree": 3, "disagree": 0}, "on_each_pair's_order": {"agree": 2, "disagree": 0, "too_close_to_tell": 1}, "mean_difference": -0.2, "mean_absolute_difference_as_percent_of_the_mean_size": 7.5, "mean_absolute_difference_in_changes_between_members_as_percent_of_their_mean_size": 23.5}, "RPBE against r²SCAN+rVV10": {"on_each_member's_sign": {"agree": 3, "disagree": 0}, "on_each_pair's_order": {"agree": 0, "disagree": 2, "too_close_to_tell": 1}, "mean_difference": -0.41, "mean_absolute_difference_as_percent_of_the_mean_size": 15.4, "mean_absolute_difference_in_changes_between_members_as_percent_of_their_mean_size": 191.2}}}, {"quantity": "the reaction energy, in eV", "methods_and_checks": ["Plane-wave PAW DFT on slabs in the DFT code, with no zero-point terms. A learned potential proposed the structures, r²SCAN+rVV10 converged them, and any other method is a single point on those. This sort of step missed our check against measurements. Against 6 measured barriers to the desorption of H₂ from Si, Ge and diamond, and of HCl and HBr from Ge, with zero-point terms added and the lowest of our mechanisms for each, r²SCAN+rVV10 was off by 0.33 eV on average (15% of their mean size), and too high in 4. On the same structures the error was 0.34 eV (15%) in HSE06-D3(BJ), 0.43 eV (19%) in rev-vdW-DF2, 0.49 eV (21%) in RPBE. Of 8 differences over 0.3 eV between those cases, r²SCAN+rVV10 had the right sign in 8, and was off by 0.63 eV (39%) on average. Most of the references rest on desorption peaks with an assumed prefactor, and are uncertain by about 15%. The largest misses, on diamond, are each for one mechanism. RPBE has no dispersion term, so can put a state that dispersion binds, as it does a large adsorbed molecule, far too high. The methods' agreement is therefore also counted without it."], "members": [{"member": "CH₃* + H* → CH₄(g), at two neighbouring top atoms (Ga–CH₃ and Ga–H), with one top atom in four uncovered", "r²SCAN+rVV10": 2.09, "HSE06-D3(BJ)": 2.26, "rev-vdW-DF2": 1.92, "RPBE": 1.41}, {"member": "H* + H* → H₂(g), at two neighbouring top atoms (Ga–H and Ga–H), with one top atom in four uncovered", "note": "Its own record lists a doubt.", "r²SCAN+rVV10": 2.41, "HSE06-D3(BJ)": 2.57, "rev-vdW-DF2": 2.22, "RPBE": 1.98}, {"member": "NH₂* + H* → NH₃(g), at two neighbouring top atoms (Ga–NH₂ and Ga–H), with one top atom in four uncovered", "note": "Its own record lists a doubt.", "r²SCAN+rVV10": 2.89, "HSE06-D3(BJ)": 2.98, "rev-vdW-DF2": 2.66, "RPBE": 2.06, "ωB97M-V": 3.14}], "agreement": {"margin": 0.03, "all methods but RPBE": {"on_each_member's_sign": {"agree": 3, "disagree": 0}, "on_each_pair's_order": {"agree": 3, "disagree": 0}}, "all methods": {"on_each_member's_sign": {"agree": 3, "disagree": 0}, "on_each_pair's_order": {"agree": 3, "disagree": 0}}, "HSE06-D3(BJ) against r²SCAN+rVV10": {"on_each_member's_sign": {"agree": 3, "disagree": 0}, "on_each_pair's_order": {"agree": 3, "disagree": 0}, "mean_difference": 0.14, "mean_absolute_difference_as_percent_of_the_mean_size": 5.7, "mean_absolute_difference_in_changes_between_members_as_percent_of_their_mean_size": 10.0}, "rev-vdW-DF2 against r²SCAN+rVV10": {"on_each_member's_sign": {"agree": 3, "disagree": 0}, "on_each_pair's_order": {"agree": 3, "disagree": 0}, "mean_difference": -0.197, "mean_absolute_difference_as_percent_of_the_mean_size": 8.0, "mean_absolute_difference_in_changes_between_members_as_percent_of_their_mean_size": 7.5}, "RPBE against r²SCAN+rVV10": {"on_each_member's_sign": {"agree": 3, "disagree": 0}, "on_each_pair's_order": {"agree": 3, "disagree": 0}, "mean_difference": -0.647, "mean_absolute_difference_as_percent_of_the_mean_size": 26.3, "mean_absolute_difference_in_changes_between_members_as_percent_of_their_mean_size": 50.0}}}]}